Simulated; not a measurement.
{"formula": "Cu2ZrTeSe2", "space_group": "C2/m", "property": "Seebeck coefficient against doping and temperature", "of": {"carriers": "electrons"}, "method": {"name": "Boltzmann equation at a constant relaxation time, on HSE06's bands with spin–orbit coupling, as our own script fitted them to its levels and r²SCAN's", "program": "The DFT code and BoltzTraP2 26.3.1", "known_error": "In our tests on 16 doped crystals with gaps under 1 eV in r²SCAN, it missed 66 measured coefficients by 20 μV/K in the median, and nine in ten by under 70."}, "notes": ["BoltzTraP2 interpolated the bands from 526 k-points that symmetry leaves distinct, and misses further points near the edges by about 2 meV.", "The undoped values hang on the gap, and the coefficient above all on the assumption that electrons and holes have the same relaxation time. At 300 K they hold only for a perfect crystal, since a real one's defects can outnumber so few carriers. At 300 K the coefficient can be tens of μV/K off, since the sums count no state over 18 kT from the Fermi level.", "Each mass is that of one parabolic band with as many electrons and the same conductivity or Seebeck coefficient. Those are of the electrons alone, and count the undoped crystal's own among them.", "The values without an axis are for grains of all orientations side by side. In so low a symmetry the axes are the conductivity's principal ones, which are found anew at each doping and temperature.", "While one sign of carrier conducts, the coefficient depends on how the relaxation time changes with energy, and not on its length. The second set of values has scattering in proportion to the density of states, which in doped crystals missed measurements by more, nearly always falling short, and sometimes had the wrong sign.", "The highest power factor is sought among the dopings of 10¹⁷ to 10²¹ per cm³ that give the coefficient the carriers' own sign, and leave the Fermi level within 0.5 eV of the gap.", "Doping only moves the Fermi level in the static crystal's bands, which is crude at 10²¹ per cm³. Phonon drag and polarons are left out, and whether the crystal can be so doped or so heated isn't calculated.", "The remaining notes are on the crystal's structure and ground state.", "r²SCAN puts Cu's and Ag's filled d levels too high, so such a compound's gap is typically 0.6 to 1.1 eV too narrow, and can close."], "caution": "Some of these results are doubtful; see the notes after them.", "values": {"net_doping_per_cm3": [1e+18, 1e+19, 1e+20, 1e+21], "seebeck_coefficient_microvolt_per_K": {"300 K": [-476, -281, -114, -10], "600 K": [-484, -373, -188, -35], "900 K": [60, -336, -230, -64]}, "seebeck_coefficient_with_scattering_by_density_of_states_microvolt_per_K": {"300 K": [-423, -230, -73, -5], "600 K": [-344, -314, -134, -8], "900 K": [241, -192, -175, -18]}, "seebeck_coefficient_by_axis_microvolt_per_K": {"best conducting": {"300 K": [-476, -281, -116, -13], "600 K": [-483, -378, -194, -36], "900 K": [61, -340, -236, -62]}, "second": {"300 K": [-477, -282, -113, 7], "600 K": [-542, -364, -174, -28], "900 K": [255, -383, -212, -63]}, "third": {"300 K": [-473, -277, -107, 3], "600 K": [-388, -357, -169, -27], "900 K": [-350, -228, -212, -84]}}, "conductivity_over_relaxation_time_1e18_per_ohm_m_s": {"300 K": [0.043, 0.43, 4.1, 28], "600 K": [0.044, 0.4, 3.9, 26], "900 K": [0.23, 0.41, 3.5, 24]}, "conductivity_over_relaxation_time_by_axis_1e18_per_ohm_m_s": {"best conducting": {"300 K": [0.089, 0.89, 8.5, 69], "600 K": [0.094, 0.85, 8.3, 64], "900 K": [0.51, 0.9, 7.7, 57]}, "second": {"300 K": [0.025, 0.25, 2.4, 9.5], "600 K": [0.024, 0.23, 2.2, 10], "900 K": [0.12, 0.21, 1.8, 10]}, "third": {"300 K": [0.014, 0.14, 1.3, 5.4], "600 K": [0.014, 0.12, 1.1, 5.2], "900 K": [0.059, 0.13, 0.93, 5.3]}}, "undoped_seebeck_coefficient_microvolt_per_K": {"300 K": 415, "600 K": 221, "900 K": 152}, "undoped_seebeck_coefficient_with_scattering_by_density_of_states_microvolt_per_K": {"300 K": 688, "600 K": 392, "900 K": 287}, "undoped_seebeck_coefficient_by_axis_microvolt_per_K": {"best conducting": {"300 K": 452, "600 K": 237, "900 K": 152}, "second": {"300 K": 701, "600 K": 406, "900 K": 317}, "third": {"300 K": -556, "600 K": -395, "900 K": -305}}, "undoped_conductivity_over_relaxation_time_1e18_per_ohm_m_s": {"300 K": 3.5e-05, "600 K": 0.023, "900 K": 0.24}, "undoped_conductivity_over_relaxation_time_by_axis_1e18_per_ohm_m_s": {"best conducting": {"300 K": 7.6e-05, "600 K": 0.051, "900 K": 0.54}, "second": {"300 K": 1.9e-05, "600 K": 0.013, "900 K": 0.14}, "third": {"300 K": 8.6e-06, "600 K": 0.0052, "900 K": 0.051}}, "undoped_carriers_of_each_sign_per_cm3": {"300 K": 250000000000000.0, "600 K": 1.8e+17, "900 K": 2.1e+18}, "fermi_level_above_the_conduction_band_bottom_eV": {"300 K": [-0.08, -0.02, 0.08, 0.34], "600 K": [-0.21, -0.09, 0.05, 0.33], "900 K": [-0.3, -0.19, 0.0, 0.31]}, "conductivity_mass_in_electron_masses": {"300 K": [0.66, 0.66, 0.69, 1.0], "600 K": [0.7, 0.71, 0.73, 1.1], "900 K": [0.78, 0.78, 0.8, 1.2]}, "seebeck_mass_in_electron_masses": {"300 K": [0.87, 0.87, 0.92, 0.32], "600 K": [0.91, 0.92, 0.93, 0.58], "900 K": [0.9, 0.9, 0.89, 0.72]}, "highest_power_factor_over_relaxation_time_1e10_W_per_m_K2_s": {"300 K": 5.3, "600 K": 14, "900 K": 21}, "doping_at_that_power_factor_per_cm3": {"300 K": 1e+20, "600 K": 2e+20, "900 K": 2e+20}, "seebeck_coefficient_at_that_power_factor_microvolt_per_K": {"300 K": -106, "600 K": -144, "900 K": -167}, "gap_of_these_bands_eV": 0.57}, "structure": {"cell": {"a": 19.928, "b": 3.979, "c": 7.238, "beta": 100.6}, "sites": [["Cu", "4i", 0.0475, 0, 0.1553], ["Cu", "4i", 0.2877, 0, 0.5779], ["Zr", "4i", 0.3598, 0, 0.9583], ["Te", "4i", 0.2505, 0, 0.2188], ["Se", "4i", 0.077, 0, 0.8388], ["Se", "4i", 0.4124, 0, 0.662]], "relaxed_in": "r²SCAN", "starting_structure": "a calculated one from the Open Quantum Materials Database"}, "ground_state": {"method": "r²SCAN", "program": "dft", "energy_above_hull_meV_per_atom": 24, "magnetic_order": "none"}, "notes_on_the_results": {"notes": ["The bands are r²SCAN's, corrected by a fit to HSE06's own levels at 36 k-points. Near the edges the fit misses a point that is left out of it by about 4 meV, on average.", "The bands have a gap of 0.57 eV, against a gap of 0.20 eV in r²SCAN with spin–orbit coupling. HSE06 was made self-consistent on a thin k-mesh, which can widen a narrow gap by about 0.05 eV.", "Within 0.3 eV of their bottom, the conduction bands have minima at the zone-boundary point k = (0, 0, 0.5) (one valley). Here k is in the reciprocal axes of the conventional cell. Valleys with a barrier of under 15 meV between them count as one.", "The undoped crystal's own electrons and holes change the coefficient by 10 μV/K or more up to 10¹⁸ per cm³ at 600 K and up to 10¹⁹ at 900 K, and the second set's often at heavier doping and lower temperature too. Those values, of which some even have their sign reversed, hang on the gap, and on giving electrons and holes the same relaxation time."]}, "run_times": {"this_property": ["r²SCAN+SOC single point with band energies, 12 runs (12 atoms, 80 k-points): from 26 s (bands at 6 k-points) to 82 s (bands at 74 k-points) on 16 vCPUs, summing to 10 min.", "Gaussian-process model of a hybrid's correction to the bands, 3 runs: 1 to 3 s each on 4 vCPUs (AMD EPYC), summing to 6 s.", "HSE06+SOC single point with band energies, 4 runs (12 atoms, 15 k-points, light settings): from 88 s to 2.1 min (both of those: bands at 9 k-points) on 32 vCPUs (Intel Xeon), summing to 6.8 min.", "BoltzTraP2, band interpolation and Boltzmann transport (12 atoms, 8 bands, 526 irreducible k-points): 17 s on 4 vCPUs (AMD EPYC).", "BoltzTraP2, band interpolation and search for valleys (12 atoms, 8 bands, 526 irreducible k-points): 12 s on 4 vCPUs (AMD EPYC).", "Together these used 6.4 vCPU-hours."]}}